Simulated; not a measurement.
{"formula": "NaBN2H6", "space_group": "P2_1/c", "property": "lattice thermal conductivity", "of": {"temperature_K": 600}, "method": {"name": "the phonons' Boltzmann equation with three-phonon, four-phonon and isotope scattering, and wave-like tunnelling between branches, on forces from r²SCAN", "program": "The DFT code, phono3py 4.13 and FourPhonon 1.3, with our own scripts for the force constants", "known_error": "In our tests near 300 K, some in PBEsol, crystals that were too anharmonic for this method or had imaginary modes came out at 0.3 to 4 times the measured value."}, "notes": ["An element's sites are numbered in the order in which the structure lists them.", "Wavevectors q are in the reciprocal axes of the conventional cell.", "The remaining notes are on the crystal's structure and ground state.", "The gap in r²SCAN is typically 20 to 30% too narrow, by our tests."], "caution": "Some of these results are doubtful; see the notes after them.", "structure": {"cell": {"a": 5.032, "b": 7.804, "c": 10.152, "beta": 116.59}, "sites": [["Na", "4e", 0.1423, 0.0921, 0.3278], ["B", "4e", 0.1556, 0.737, 0.9589], ["N", "4e", 0.0693, 0.6936, 0.5756], ["N", "4e", 0.3103, 0.6005, 0.692], ["H", "4e", 0.0652, 0.1775, 0.6453], ["H", "4e", 0.0989, 0.1074, 0.9686], ["H", "4e", 0.2671, 0.6498, 0.4117], ["H", "4e", 0.3427, 0.6228, 0.0126], ["H", "4e", 0.4298, 0.6872, 0.7713], ["H", "4e", 0.452, 0.5575, 0.652]], "relaxed_in": "r²SCAN", "starting_structure": "a measured one from the Crystallography Open Database"}, "values": {"conductivity_W_per_m_K": null}, "ground_state": {"method": "r²SCAN", "program": "dft", "energy_above_hull_meV_per_atom": 218, "magnetic_order": "none"}, "notes_on_the_results": {"notes": ["The conductivity isn't settled, since the calculation gives its phonons a mean width of 43.0% of their frequencies, counting none as over 100%, which is too wide for the method, whose limit is 8%. That width may be the method's error, since the crystal has stiff bonds, with phonons up to 3488 cm⁻¹, and where such bonds swing, as in a molecular ion, this method can overstate four-phonon scattering. Without four-phonon scattering, whose calculated rates are unsure once they are so high, the mean width would be 6.1%. The fitted force constants give no imaginary phonon.", "The solution itself came to 3.18 W/(m K), as a mean over directions. That and the figures below may be far off, and count as no values. In our tests, crystals that were too anharmonic mostly came out at 0.4 to 0.9 times their measured conductivities, but CuI at 4 times. The force constants were fitted to the forces in 70 randomly displaced supercells, with Born charges found by perturbation theory with r²SCAN.", "By direction, the solution came to 3.50 W/(m K) along a, 3.04 along b and 3.10 along c, and its principal values are 2.98, 3.04 and 3.50. The lowest lies 1° from the normal to a and b.", "The heat capacity is 2.90 MJ/(m³ K). In displacements as large as classical thermal motion's, the cubic forces are 22% of the harmonic ones. The strongest bonds set that figure, which says little of a loosely held atom. Over all the modes, most of which carry little heat, the phonons' widths are on average 43.0% of their frequencies, and would be 6.1% without four-phonon scattering. Four-phonon collisions make 48% of the scattering of those that carry the heat.", "Half of the heat is carried by phonons below 43 cm⁻¹, and nine tenths below 88, in a spectrum that reaches 3488 and whose widest gap runs from 2348 to 3355. Half is carried by free paths of over 3.3 nm, in modes that hold 0.51% of the heat capacity. Half is carried by phonons that are faster than 2.5 km/s, and half by those that live longer than 1.3 ps. These medians follow whichever modes still carry the heat, so more scattering can raise them.", "By frequency, in steps of 20 cm⁻¹ from zero, the shares of the heat are 8, 34, 36, 9, 4, 3 and 2%, with 4% above 140. By branch, counted from the lowest at each wavevector, the first 6 carry 36, 29, 20, 3, 1 and 1%, and the other 114 together 9%.", "These are the 8 modes with the largest shares of the heat on this mesh of 105 wavevectors, each with its number of equivalent wavevectors, its frequency, speed and lifetime, and their joint share: branch 3 at q = (1/7, 0, 0), ×2, 46 cm⁻¹, 4.1 km/s, 1.8 ps, 4.8%; branch 1 at q = (0, 0, 1/3), ×2, 34 cm⁻¹, 3.2 km/s, 2.4 ps, 4.4%; branch 1 at q = (0, 1/5, 0), ×2, 14 cm⁻¹, 1.8 km/s, 10 ps, 4.2%; branch 2 at q = (0, 1/5, 0), ×2, 31 cm⁻¹, 3.6 km/s, 2.6 ps, 4.1%; branch 3 at q = (1/7, 1/5, 0), ×4, 53 cm⁻¹, 3.4 km/s, 1.3 ps, 4.0%; branch 1 at q = (1/7, 0, 0), ×2, 18 cm⁻¹, 1.8 km/s, 7.7 ps, 3.8%; branch 2 at q = (1/7, 1/5, 0), ×4, 39 cm⁻¹, 3.1 km/s, 1.5 ps, 3.8%; branch 1 at q = (0, 1/5, 1/3), ×4, 37 cm⁻¹, 2.9 km/s, 1.6 ps, 3.7%. The modes nearest Γ also stand for the longer waves that the mesh misses, so their shares, and those of the lowest frequencies, depend on the mesh. The four-phonon rates are sampled at random, so the lifetime and share of a mode that is scattered mostly that way can be far off.", "It would be 11% higher without four-phonon scattering, the same with one isotope of each element, and the same by relaxation times. Tunnelling between modes gives 92% of it, or 2.9 W/(m K), which is left out of the shares of the heat above. In grains of 100 nm, whose walls scatter every phonon, it is 3.16 W/(m K), or 99% as much. That includes 2.9 W/(m K) of tunnelling, which was calculated again with the walls' scattering added to the modes' widths. Of the heat in those grains, tunnelling aside, half is carried below 43 cm⁻¹ and nine tenths below 93, and the lowest three branches carry 85%. With tunnelling, the conductivity within such a grain is 3.48 W/(m K) along a, 3.03 along b and 3.09 along c. Tunnelling isn't calculated again for the mean values without four-phonon scattering and with one isotope of each element, but is held at 2.9 W/(m K).", "By the fitted force constants, the lowest optical mode at Γ is 79 cm⁻¹, moving the atoms mostly along a, with 57% of its kinetic energy on Na and 33% on N (21% on N2 and 12% on N1); and the lowest mode of the waves that double the cell, at q = (0, 1/2, 0), is 41 cm⁻¹, with 39% of its kinetic energy on Na, 38% on N (22% on N2 and 17% on N1) and 13% on B. A mode can be low because its atoms are heavy, so these shares needn't show which atom is held most loosely.", "At 600 K its phonons are strongly damped. Heat then also shifts their frequencies, which is left out, and can change the value by a third or more. The widths and the four-phonon share may be too high, and the conductivity too low, since the crystal has stiff bonds, with phonons up to 3488 cm⁻¹, and where such bonds swing, as in a molecular ion, this method can overstate four-phonon scattering. Hydrogen's zero-point motion is large, and its effect on the force constants is left out. In our test, r²SCAN gave LiH 1.5 times its measured conductivity, and NaH 3 times a pressed pellet's.", "In its harmonic spectrum, by frozen waves, a mode at Γ or on the zone's boundary is too soft, beside the calculation's noise, to be sure of its frequency or that it's real."]}, "run_times": {"this_property": ["Drawing of randomly displaced supercells: 7 s on 4 vCPUs (AMD EPYC).", "r²SCAN single point, 74 runs: from 5 s (120 atoms, 3 k-points) to 21 s (200 atoms, 6 k-points) on 16 vCPUs, summing to 12 min.", "r²SCAN DFPT permittivity and Born charges with their ground state (40 atoms, 36 k-points, further k-points of its own for the field's response): 16 s on 16 vCPUs (AMD EPYC).", "phono3py and FourPhonon, phonon Boltzmann transport with three-phonon scattering and randomly sampled four-phonon processes, after a fit of force constants to given forces (40 atoms, 105 three-phonon q-points): 12 min on 16 vCPUs (AMD EPYC).", "Together these used 6.7 vCPU-hours."]}}